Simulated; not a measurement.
{"formula": "Ba3Bi2WO9", "space_group": "P-3c1", "property": "refractive index and optical absorption", "method": {"name": "r²SCAN by independent particles, moved to HSE06's gap, without excitons, local fields, phonons or spin–orbit coupling", "program": "dft", "known_error": "In our tests on 54 crystals with direct gaps over 1.2 eV, it missed the refractive index measured below the gap by 3% on average, while Abbe numbers were about a quarter too high, and absorption near the edge was often only half the measured."}, "notes": ["If p, d or f levels of Bi and W form a band edge, spin–orbit coupling mixes them, which can brighten a weak or forbidden transition, though not one that parity forbids, and can shrink the spread between polarisations.", "The onsets share the error of HSE06's gap. In our tests on 25 oxides of early transition metals to which it gave 2 to 4 eV, HSE06 missed the measured gap, mostly an edge of absorption, by 0.4 eV on average, and was usually too wide.", "The remaining notes are on the crystal's structure and ground state.", "With spin–orbit coupling a gap in r²SCAN is usually too narrow, so it needn't be nearer the real one than the gap without."], "caution": "Some of these results are doubtful; see the notes after them.", "values": {"refractive_index_at_long_wavelengths": 2.31, "electronic_permittivity": 5.32, "refractive_index_at_589_nm": 2.45, "birefringence_at_long_wavelengths": 0.022, "birefringence_at_589_nm": 0.001, "abbe_number": 10, "onset_of_direct_absorption_at_1_per_μm_eV": 2.96, "onset_above_band_gap_eV": 0.21, "onset_of_direct_absorption_at_10_per_μm_eV": 3.11, "direct_absorption_at_589_nm_per_μm": 0, "efficiency_of_an_ideal_solar_cell_0.5_μm_thick_by_direct_absorption_percent": 5.5}, "structure": {"cell": {"a": 6.215, "c": 14.686}, "sites": [["Ba", "2a", 0, 0, 0.25], ["Ba", "4d", "1/3", "2/3", 0.0828], ["Bi", "4d", "1/3", "2/3", 0.3339], ["W", "2b", 0, 0, 0], ["O", "6f", 0.4427, 0, 0.25], ["O", "12g", 0.0646, 0.28, 0.9244]], "relaxed_in": "r²SCAN", "starting_structure": "a calculated one from the Open Quantum Materials Database"}, "ground_state": {"method": "r²SCAN", "program": "dft", "energy_above_hull_meV_per_atom": 33, "magnetic_order": "none"}, "notes_on_the_results": {"notes": ["Every transition is moved up by 0.59 eV, which makes the least direct gap 2.76 eV, as in HSE06. That is also its band gap.", "The transition across r²SCAN's least direct gap, at Γ, is weak: its Kane energy 2|p|²/m is 0.48 eV, as a mean over polarisations (0.00 across c and 1.4 along c). The first transition at that point whose mean Kane energy is 1 eV or more lies 0.33 eV higher.", "Some polarisation reaches 1 per μm at 2.82 eV, and at 3.06 eV all of them do, a spread of 0.24 eV. By axis, it is first reached at 3.06 eV across c and 2.82 eV along c.", "Up to 10 eV, the mean ε₂, smoothed by 0.1 eV, has peaks of 2.9 at 3.4 eV, 8.1 at 5.4 eV and 4.5 at 9.2 eV.", "Sunlight (AM1.5G) offers 3.5 mA/cm² above the band gap of 2.76 eV, of which a film 500 nm thick on a mirror, with no reflection at its front, absorbs 2.4. With only the radiative loss of a perfect absorber with that gap, a film's efficiency would be 5.5%.", "Spin–orbit coupling, which is left out, narrows the least direct gap by 0.87 eV, and may move the onsets by as much. The absorption at 589 nm could then be much stronger. The Abbe number would be lower, with the edge so near to blue light. A solar cell's efficiency could be far from this one.", "The remaining notes are on the crystal's structure and ground state.", "Without spin–orbit coupling, a wide gap in r²SCAN of an oxide of Bi is typically within about 10% of the measured edge of absorption."]}, "run_times": {"this_property": ["HSE06 single point with band energies (30 atoms, 36 k-points, bands at 3 k-points): 69 s on 16 vCPUs (AMD EPYC).", "r²SCAN single point with independent-particle optics (30 atoms, 50 k-points, 268 bands, k·p interpolation between the k-points): 2.1 min on 4 vCPUs (AMD EPYC).", "r²SCAN single point with independent-particle optics (30 atoms, 50 k-points, 1 k-point for the optics, 85 empty bands): 41 s on 4 vCPUs (AMD EPYC).", "Together these used 30 vCPU-minutes."]}}